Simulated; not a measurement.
{"formula": "Y2MgAu3", "space_group": "P-3m1", "property": "orbital make-up of the electronic states", "method": {"name": "r²SCAN, with Löwdin's projections of the states", "program": "our DFT code", "known_error": "In our tests on 61 crystals, our DFT code and VASP agreed within 0.05 eV on a centre and 1 point on a share nine times in ten, but another choice of orbitals often changes a share by 10 to 60% of itself, and typically moves a centre by 0.1 eV, or by 0.3 for an early metal's d and 0.7 for a metal's p."}, "notes": ["Our DFT code projects the states on free atoms' orbitals, made orthogonal by Löwdin's method, and our own script averages over energy, so counts and shares are approximate.", "A shell's centre is the mean energy of the middle 80% of its filled states, over all its element's atoms, and its marks are the means around their 10% and 90% points. Its count includes its share of the bonds, so a formally empty shell has one too.", "Energies are from the Fermi level, and states are counted down to −12 eV, or −17 for Y 4d. A shell may have gaps between its marks, so its centre is a mean and needn't be a level. Weight in a distant band can pull a mark far out, and the centre too.", "Densities of states are of both spins, and are converged to about 5%, except beside narrow peaks and in dips. Those at the Fermi level are averaged over about 0.1 eV, so beside a steep edge they take in its tail.", "The rest of the states lies in shells that aren't named, such as most elements' outer s, or in no orbital, as between the atoms. Most metals' empty p shells aren't projected on, so their neighbours' counts and shares take in part of that weight.", "The d shell of Y is wide enough to take in part of the neighbours' states, so its weight in the filled states and at the Fermi level can be too high.", "These states are calculated without spin–orbit coupling, which would split Au 5d."], "structure": {"cell": {"a": 4.951, "c": 12.132}, "sites": [["Y", "1a", 0, 0, 0], ["Y", "1b", 0, 0, 0.5], ["Y", "2d", "1/3", "2/3", 0.181], ["Mg", "2d", "1/3", "2/3", 0.664], ["Au", "2c", 0, 0, 0.2511], ["Au", "2d", "1/3", "2/3", 0.4267], ["Au", "2d", "1/3", "2/3", 0.9222]], "relaxed_in": "r²SCAN", "starting_structure": "a calculated one from the Alexandria database"}, "values": {"filled_shells": {"Y 4d": {"electrons_per_atom": 2.3, "centre_eV": -2.71, "lower_mark_eV": -5.8, "upper_mark_eV": -0.3}, "Au 5d": {"electrons_per_atom": 9.6, "centre_eV": -4.98, "lower_mark_eV": -5.7, "upper_mark_eV": -4.0}}, "states_at_the_fermi_level_per_eV_per_atom": 0.49, "mean_states_per_eV_per_atom_in_ranges_from_the_fermi_level": {"−1.5 to 0 eV": 0.45, "−0.3 to 0 eV": 0.51, "0 to 0.3 eV": 0.5, "0 to 1.5 eV": 0.5}, "shares_at_the_fermi_level_percent": {"Y 4d": 55, "Au 5d": 7, "the rest": 38}, "states_at_the_fermi_level_per_eV_per_atom_of_its_element": {"Y 4d": 0.8, "Au 5d": 0.072}}, "ground_state": {"method": "r²SCAN", "program": "our DFT code", "energy_above_hull_meV_per_atom": 25, "magnetic_order": "none"}, "notes_on_the_results": {"notes": ["Within 1.5 eV of the Fermi level the density of states, per eV and atom and averaged over about 0.1 eV, is highest (0.63) at +0.90 eV. It stays above half of that from −1.18 to +1.18 eV. Within 1.5 eV of the Fermi level it is lowest (0.25) at −1.45 eV."]}, "run_times": {"this_property": ["Our DFT code, r²SCAN single point with density of states (12 atoms, 192 k-points, 1,350-point k-mesh for the density of states): 25 s on 16 vCPUs (AMD EPYC)."]}}